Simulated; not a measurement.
{"formula": "MgS", "space_group": "Fm-3m", "property": "stiffness", "units": {"bulk modulus": "GPa", "isotropic shear modulus": "GPa", "isotropic Young's modulus": "GPa", "elastic constant C₁₁": "GPa", "elastic constant C₁₂": "GPa", "elastic constant C₁₃": "GPa", "elastic constant C₃₃": "GPa", "elastic constant C₄₄": "GPa", "elastic constant C₆₆": "GPa"}, "notes": ["The starting structure is a measured one from the Crystallography Open Database, with 2 atoms in the primitive cell.", "A method without structure_from relaxed the crystal itself. Its time sums all of its runs on this crystal, with any search of magnetic orders. A method with structure_from starts from that ground state, whose runs its time leaves out, and so does one with relaxed_again_from, which then relaxes the crystal by its own method. Runs on elements and free atoms, which many crystals share, are mostly left out too. Machines differ, so like runs' times can differ severalfold. K-points are counted before symmetry."], "calculated": {"learned potentials": [{"method": "PET-MAD, Reuss's bound at 300 K, on a structure that the potential relaxed and DFT didn't", "program": "the learned potential PET-MAD", "relaxed_again_from": "r²SCAN", "calculation": "quasi-harmonic phonons in a learned potential", "values": {"bulk modulus": 77.3}, "details": {"bulk modulus": "and 81.9 at 0 K without vibrations"}, "vCPU_hours": 0.077, "longest_run": "The learned potential PET-MAD, relaxation, and quasi-harmonic phonons in supercells (2-atom unit cell): 52 s on 4 vCPUs (AMD EPYC)"}, {"method": "PET-OMAD, Reuss's bound at 300 K, on a structure that the potential relaxed and DFT didn't", "program": "the learned potential PET-OMAD", "relaxed_again_from": "r²SCAN", "calculation": "quasi-harmonic phonons in a learned potential", "values": {"bulk modulus": 66.9}, "details": {"bulk modulus": "and 74.4 at 0 K without vibrations"}, "vCPU_hours": 0.038, "longest_run": "The learned potential PET-OMAD, relaxation, and quasi-harmonic phonons in supercells (2-atom unit cell): 20 s on 4 vCPUs (AMD EPYC)"}, {"method": "PET-OMat, Reuss's bound at 300 K, on a structure that the potential relaxed and DFT didn't", "program": "the learned potential PET-OMat", "relaxed_again_from": "r²SCAN", "calculation": "quasi-harmonic phonons in a learned potential", "values": {"bulk modulus": 70.0}, "details": {"bulk modulus": "and 73.9 at 0 K without vibrations"}, "vCPU_hours": 0.031, "longest_run": "The learned potential PET-OMat, relaxation, and quasi-harmonic phonons in supercells (2-atom unit cell): 20 s on 4 vCPUs (AMD EPYC)"}], "the local density approximation": [{"method": "LDA", "program": "our DFT code", "structure_from": "LDA", "calculation": "small strains", "values": {"bulk modulus": 83.4, "isotropic shear modulus": 58.4, "isotropic Young's modulus": 142, "isotropic Poisson's ratio": 0.216, "elastic constant C₁₁": 164, "elastic constant C₁₂": 43.0, "elastic constant C₁₃": 43.0, "elastic constant C₃₃": 164, "elastic constant C₄₄": 57.0, "elastic constant C₆₆": 57.0}, "vCPU_hours": 0.0044, "longest_run": "Our DFT code, LDA relaxation in a fixed cell for the elastic constants (2 atoms, 8×8×8 k-mesh, 1 step): 3 s on 4 vCPUs (Intel Xeon)"}], "GGAs": [{"method": "AM05", "program": "VASP 6.6.1", "structure_from": "AM05", "calculation": "small strains", "values": {"bulk modulus": 76.4, "isotropic shear modulus": 54.1, "isotropic Young's modulus": 131, "isotropic Poisson's ratio": 0.214, "elastic constant C₁₁": 149, "elastic constant C₁₂": 40.4, "elastic constant C₁₃": 40.4, "elastic constant C₃₃": 149, "elastic constant C₄₄": 54.2, "elastic constant C₆₆": 54.2}}, {"method": "BLYP", "program": "our DFT code", "structure_from": "BLYP", "calculation": "small strains", "values": {"bulk modulus": 68.5, "isotropic shear modulus": 47.5, "isotropic Young's modulus": 116, "isotropic Poisson's ratio": 0.218, "elastic constant C₁₁": 119, "elastic constant C₁₂": 43.2, "elastic constant C₁₃": 43.2, "elastic constant C₃₃": 119, "elastic constant C₄₄": 55.3, "elastic constant C₆₆": 55.3}, "vCPU_hours": 0.0044, "longest_run": "Our DFT code, BLYP relaxation in a fixed cell for the elastic constants (2 atoms, 8×8×8 k-mesh, 1 step): 3 s on 4 vCPUs (Intel Xeon)"}, {"method": "PBE", "program": "our DFT code", "structure_from": "PBE", "calculation": "small strains", "values": {"bulk modulus": 74.0, "isotropic shear modulus": 51.7, "isotropic Young's modulus": 126, "isotropic Poisson's ratio": 0.217, "elastic constant C₁₁": 139, "elastic constant C₁₂": 41.6, "elastic constant C₁₃": 41.6, "elastic constant C₃₃": 139, "elastic constant C₄₄": 54.0, "elastic constant C₆₆": 54.0}, "vCPU_hours": 0.0078, "longest_run": "Our DFT code, PBE relaxation in a fixed cell for the elastic constants (2 atoms, 8×8×8 k-mesh, 1 step): 4 s on 4 vCPUs (Intel Xeon)"}, {"method": "PBEsol", "program": "our DFT code", "structure_from": "PBEsol", "calculation": "small strains", "values": {"bulk modulus": 78.1, "isotropic shear modulus": 54.8, "isotropic Young's modulus": 133, "isotropic Poisson's ratio": 0.216, "elastic constant C₁₁": 153, "elastic constant C₁₂": 40.9, "elastic constant C₁₃": 40.9, "elastic constant C₃₃": 153, "elastic constant C₄₄": 54.2, "elastic constant C₆₆": 54.2}, "vCPU_hours": 0.0022, "longest_run": "Our DFT code, PBEsol relaxation in a fixed cell for the elastic constants (2 atoms, 8×8×8 k-mesh, 1 step): 1 s on 4 vCPUs (AMD EPYC)"}, {"method": "PBEsol, Reuss's bound at 300 K, on the crystal relaxed again in that", "program": "Our DFT code; the learned potential PET-OMAD; the learned potential PET-MAD; the learned potential PET-OMat", "relaxed_again_from": "r²SCAN", "calculation": "quasi-harmonic phonons", "notes": ["Learned potentials only chose its wavevectors and screened its stability."], "values": {"bulk modulus": 73.6}, "details": {"bulk modulus": "and 78.2 at 0 K without vibrations"}, "vCPU_hours": 0.2, "longest_run": "Our DFT code, PBEsol single point (8 atoms, 128 k-points): 16 s on 4 vCPUs (Intel Xeon)"}, {"method": "revPBE", "program": "our DFT code", "structure_from": "revPBE", "calculation": "small strains", "values": {"bulk modulus": 70.2, "isotropic shear modulus": 49.3, "isotropic Young's modulus": 120, "isotropic Poisson's ratio": 0.216, "elastic constant C₁₁": 130, "elastic constant C₁₂": 40.6, "elastic constant C₁₃": 40.6, "elastic constant C₃₃": 130, "elastic constant C₄₄": 52.7, "elastic constant C₆₆": 52.7}, "vCPU_hours": 0.0067, "longest_run": "Our DFT code, revPBE relaxation in a fixed cell for the elastic constants (2 atoms, 8×8×8 k-mesh, 1 step): 3 s on 4 vCPUs (Intel Xeon)"}, {"method": "RPBE", "program": "our DFT code", "structure_from": "RPBE", "calculation": "small strains", "values": {"bulk modulus": 69.4, "isotropic shear modulus": 48.6, "isotropic Young's modulus": 118, "isotropic Poisson's ratio": 0.216, "elastic constant C₁₁": 127, "elastic constant C₁₂": 40.5, "elastic constant C₁₃": 40.5, "elastic constant C₃₃": 127, "elastic constant C₄₄": 52.5, "elastic constant C₆₆": 52.5}, "vCPU_hours": 0.0044, "longest_run": "Our DFT code, RPBE relaxation in a fixed cell for the elastic constants (2 atoms, 8×8×8 k-mesh, 1 step): 3 s on 4 vCPUs (Intel Xeon)"}], "GGAs with dispersion forces": [{"method": "BEEF-vdW", "program": "VASP 6.6.1", "structure_from": "BEEF-vdW", "calculation": "small strains", "values": {"bulk modulus": 74.0, "isotropic shear modulus": 52.8, "isotropic Young's modulus": 128, "isotropic Poisson's ratio": 0.212, "elastic constant C₁₁": 137, "elastic constant C₁₂": 42.6, "elastic constant C₁₃": 42.6, "elastic constant C₃₃": 137, "elastic constant C₄₄": 57.1, "elastic constant C₆₆": 57.1}}, {"method": "optB86b-vdW", "program": "VASP 6.6.1", "structure_from": "optB86b-vdW", "calculation": "small strains", "values": {"bulk modulus": 77.2, "isotropic shear modulus": 55.5, "isotropic Young's modulus": 134, "isotropic Poisson's ratio": 0.21, "elastic constant C₁₁": 151, "elastic constant C₁₂": 40.5, "elastic constant C₁₃": 40.5, "elastic constant C₃₃": 151, "elastic constant C₄₄": 55.8, "elastic constant C₆₆": 55.8}}, {"method": "optB88-vdW", "program": "VASP 6.6.1", "structure_from": "optB88-vdW", "calculation": "small strains", "values": {"bulk modulus": 76.4, "isotropic shear modulus": 54.6, "isotropic Young's modulus": 132, "isotropic Poisson's ratio": 0.211, "elastic constant C₁₁": 146, "elastic constant C₁₂": 41.8, "elastic constant C₁₃": 41.8, "elastic constant C₃₃": 146, "elastic constant C₄₄": 56.6, "elastic constant C₆₆": 56.6}}, {"method": "PBE+D3", "program": "our DFT code", "structure_from": "PBE+D3", "calculation": "small strains", "values": {"bulk modulus": 81.1, "isotropic shear modulus": 58.5, "isotropic Young's modulus": 141, "isotropic Poisson's ratio": 0.209, "elastic constant C₁₁": 163, "elastic constant C₁₂": 40.1, "elastic constant C₁₃": 40.1, "elastic constant C₃₃": 163, "elastic constant C₄₄": 56.5, "elastic constant C₆₆": 56.5}, "vCPU_hours": 0.0022, "longest_run": "Our DFT code, PBE+D3 relaxation in a fixed cell for the elastic constants (2 atoms, 8×8×8 k-mesh, 1 step): 1 s on 4 vCPUs (Intel Xeon)"}, {"method": "rev-vdW-DF2", "program": "VASP 6.6.1", "structure_from": "rev-vdW-DF2", "calculation": "small strains", "values": {"bulk modulus": 76.3, "isotropic shear modulus": 54.9, "isotropic Young's modulus": 133, "isotropic Poisson's ratio": 0.21, "elastic constant C₁₁": 148, "elastic constant C₁₂": 40.4, "elastic constant C₁₃": 40.4, "elastic constant C₃₃": 148, "elastic constant C₄₄": 55.6, "elastic constant C₆₆": 55.6}}, {"method": "revPBE+D3", "program": "our DFT code", "structure_from": "revPBE+D3", "calculation": "small strains", "values": {"bulk modulus": 84.1, "isotropic shear modulus": 62.5, "isotropic Young's modulus": 150, "isotropic Poisson's ratio": 0.202, "elastic constant C₁₁": 178, "elastic constant C₁₂": 36.9, "elastic constant C₁₃": 36.9, "elastic constant C₃₃": 178, "elastic constant C₄₄": 57.5, "elastic constant C₆₆": 57.5}, "vCPU_hours": 0.0044, "longest_run": "Our DFT code, revPBE+D3 relaxation in a fixed cell for the elastic constants (2 atoms, 8×8×8 k-mesh, 1 step): 3 s on 4 vCPUs (Intel Xeon)"}, {"method": "rVV10", "program": "VASP 6.6.1", "structure_from": "rVV10", "calculation": "small strains", "values": {"bulk modulus": 74.5, "isotropic shear modulus": 51.8, "isotropic Young's modulus": 126, "isotropic Poisson's ratio": 0.218, "elastic constant C₁₁": 137, "elastic constant C₁₂": 43.2, "elastic constant C₁₃": 43.2, "elastic constant C₃₃": 137, "elastic constant C₄₄": 55.3, "elastic constant C₆₆": 55.3}}, {"method": "vdW-DF-cx", "program": "VASP 6.6.1", "structure_from": "vdW-DF-cx", "calculation": "small strains", "values": {"bulk modulus": 76.4, "isotropic shear modulus": 55.1, "isotropic Young's modulus": 133, "isotropic Poisson's ratio": 0.209, "elastic constant C₁₁": 151, "elastic constant C₁₂": 39.1, "elastic constant C₁₃": 39.1, "elastic constant C₃₃": 151, "elastic constant C₄₄": 54.6, "elastic constant C₆₆": 54.6}}, {"method": "vdW-DF2", "program": "VASP 6.6.1", "structure_from": "vdW-DF2", "calculation": "small strains", "values": {"bulk modulus": 68.5, "isotropic shear modulus": 48.0, "isotropic Young's modulus": 117, "isotropic Poisson's ratio": 0.216, "elastic constant C₁₁": 119, "elastic constant C₁₂": 43.1, "elastic constant C₁₃": 43.1, "elastic constant C₃₃": 119, "elastic constant C₄₄": 56.1, "elastic constant C₆₆": 56.1}}, {"method": "vdW-DF3-opt2", "program": "VASP 6.6.1", "structure_from": "vdW-DF3-opt2", "calculation": "small strains", "values": {"bulk modulus": 77.6, "isotropic shear modulus": 55.7, "isotropic Young's modulus": 135, "isotropic Poisson's ratio": 0.21, "elastic constant C₁₁": 151, "elastic constant C₁₂": 40.7, "elastic constant C₁₃": 40.7, "elastic constant C₃₃": 151, "elastic constant C₄₄": 55.9, "elastic constant C₆₆": 55.9}}], "meta-GGAs": [{"method": "LAK", "program": "VASP 6.6.1", "structure_from": "LAK", "calculation": "small strains", "values": {"bulk modulus": 81.0, "isotropic shear modulus": 58.0, "isotropic Young's modulus": 140, "isotropic Poisson's ratio": 0.211, "elastic constant C₁₁": 147, "elastic constant C₁₂": 48.0, "elastic constant C₁₃": 48.0, "elastic constant C₃₃": 147, "elastic constant C₄₄": 64.5, "elastic constant C₆₆": 64.5}}, {"method": "MS2", "program": "VASP 6.6.1", "structure_from": "MS2", "calculation": "small strains", "values": {"bulk modulus": 82.1, "isotropic shear modulus": 58.3, "isotropic Young's modulus": 141, "isotropic Poisson's ratio": 0.213, "elastic constant C₁₁": 156, "elastic constant C₁₂": 45.1, "elastic constant C₁₃": 45.1, "elastic constant C₃₃": 156, "elastic constant C₄₄": 60.3, "elastic constant C₆₆": 60.3}}, {"method": "OFR2", "program": "VASP 6.6.1", "structure_from": "OFR2", "calculation": "small strains", "values": {"bulk modulus": 82.4, "isotropic shear modulus": 57.9, "isotropic Young's modulus": 141, "isotropic Poisson's ratio": 0.216, "elastic constant C₁₁": 160, "elastic constant C₁₂": 43.6, "elastic constant C₁₃": 43.6, "elastic constant C₃₃": 160, "elastic constant C₄₄": 57.6, "elastic constant C₆₆": 57.6}}, {"method": "revTPSS", "program": "VASP 6.6.1", "structure_from": "revTPSS", "calculation": "small strains", "values": {"bulk modulus": 77.1, "isotropic shear modulus": 55.1, "isotropic Young's modulus": 133, "isotropic Poisson's ratio": 0.211, "elastic constant C₁₁": 150, "elastic constant C₁₂": 40.5, "elastic constant C₁₃": 40.5, "elastic constant C₃₃": 150, "elastic constant C₄₄": 55.2, "elastic constant C₆₆": 55.2}}, {"method": "r²SCAN", "program": "our DFT code", "structure_from": "r²SCAN", "calculation": "small strains", "values": {"bulk modulus": 79.7, "isotropic shear modulus": 57.5, "isotropic Young's modulus": 139, "isotropic Poisson's ratio": 0.209, "elastic constant C₁₁": 151, "elastic constant C₁₂": 44.0, "elastic constant C₁₃": 44.0, "elastic constant C₃₃": 151, "elastic constant C₄₄": 60.2, "elastic constant C₆₆": 60.2}, "vCPU_hours": 0.0044, "longest_run": "Our DFT code, r²SCAN relaxation in a fixed cell for the elastic constants (2 atoms, 8×8×8 k-mesh, 1 step): 2 s on 4 vCPUs (Intel Xeon)"}, {"method": "r²SCAN", "program": "VASP 6.6.1", "structure_from": "r²SCAN", "calculation": "small strains", "values": {"bulk modulus": 80.7, "isotropic shear modulus": 58.0, "isotropic Young's modulus": 140, "isotropic Poisson's ratio": 0.21, "elastic constant C₁₁": 153, "elastic constant C₁₂": 44.7, "elastic constant C₁₃": 44.7, "elastic constant C₃₃": 153, "elastic constant C₄₄": 60.9, "elastic constant C₆₆": 60.9}}, {"method": "r²SCAN+D3", "program": "our DFT code", "structure_from": "r²SCAN+D3", "calculation": "small strains", "values": {"bulk modulus": 83.0, "isotropic shear modulus": 60.7, "isotropic Young's modulus": 146, "isotropic Poisson's ratio": 0.206, "elastic constant C₁₁": 162, "elastic constant C₁₂": 43.2, "elastic constant C₁₃": 43.2, "elastic constant C₃₃": 162, "elastic constant C₄₄": 61.5, "elastic constant C₆₆": 61.5}, "vCPU_hours": 0.0078, "longest_run": "Our DFT code, r²SCAN+D3 relaxation in a fixed cell for the elastic constants (2 atoms, 8×8×8 k-mesh, 1 step): 4 s on 4 vCPUs (AMD EPYC)"}, {"method": "r²SCAN+D4", "program": "our DFT code", "structure_from": "r²SCAN+D4", "calculation": "small strains", "values": {"bulk modulus": 81.7, "isotropic shear modulus": 59.4, "isotropic Young's modulus": 143, "isotropic Poisson's ratio": 0.207, "elastic constant C₁₁": 158, "elastic constant C₁₂": 43.7, "elastic constant C₁₃": 43.7, "elastic constant C₃₃": 158, "elastic constant C₄₄": 61.1, "elastic constant C₆₆": 61.1}, "vCPU_hours": 0.0078, "longest_run": "Our DFT code, r²SCAN+D4 relaxation in a fixed cell for the elastic constants (2 atoms, 8×8×8 k-mesh, 1 step): 2 s on 4 vCPUs (AMD EPYC)"}, {"method": "r²SCAN+rVV10", "program": "our DFT code", "structure_from": "r²SCAN+rVV10", "calculation": "small strains", "values": {"bulk modulus": 81.6, "isotropic shear modulus": 59.0, "isotropic Young's modulus": 143, "isotropic Poisson's ratio": 0.209, "elastic constant C₁₁": 157, "elastic constant C₁₂": 43.7, "elastic constant C₁₃": 43.7, "elastic constant C₃₃": 157, "elastic constant C₄₄": 60.5, "elastic constant C₆₆": 60.5}, "vCPU_hours": 0.0056, "longest_run": "Our DFT code, r²SCAN+rVV10 relaxation in a fixed cell for the elastic constants (2 atoms, 8×8×8 k-mesh, 1 step): 3 s on 4 vCPUs (AMD EPYC)"}, {"method": "r²SCAN, Reuss's bound at 300 K", "program": "Our DFT code; the learned potential PET-OMAD; the learned potential PET-MAD; the learned potential PET-OMat", "structure_from": "r²SCAN", "calculation": "quasi-harmonic phonons", "notes": ["Learned potentials only chose its wavevectors and screened its stability."], "values": {"bulk modulus": 75.3}, "details": {"bulk modulus": "and 79.8 at 0 K without vibrations"}, "vCPU_hours": 0.31, "longest_run": "Our DFT code, r²SCAN single point (8 atoms, 120 k-points): 40 s on 4 vCPUs (Intel Xeon)"}, {"method": "SCAN", "program": "VASP 6.6.1", "structure_from": "SCAN", "calculation": "small strains", "values": {"bulk modulus": 81.0, "isotropic shear modulus": 58.2, "isotropic Young's modulus": 141, "isotropic Poisson's ratio": 0.21, "elastic constant C₁₁": 154, "elastic constant C₁₂": 44.7, "elastic constant C₁₃": 44.7, "elastic constant C₃₃": 154, "elastic constant C₄₄": 60.9, "elastic constant C₆₆": 60.9}}], "hybrid functionals": [{"method": "B3LYP", "program": "our DFT code", "structure_from": "B3LYP", "calculation": "small strains in a hybrid", "notes": ["Our DFT code strained the relaxed crystal in B3LYP. Its stresses are corrected for a coarse k-mesh by runs of r²SCAN."], "values": {"bulk modulus": 74.6, "isotropic shear modulus": 51.8, "isotropic Young's modulus": 126, "isotropic Poisson's ratio": 0.218, "elastic constant C₁₁": 131, "elastic constant C₁₂": 46.3, "elastic constant C₁₃": 46.3, "elastic constant C₃₃": 131, "elastic constant C₄₄": 59.2, "elastic constant C₆₆": 59.2}, "vCPU_hours": 0.028, "longest_run": "Our DFT code, r²SCAN relaxation in a fixed cell for the elastic constants (2 atoms, 8×8×8 k-mesh, 1 step): 2 s on 4 vCPUs (AMD EPYC)"}, {"method": "HSE06", "program": "our DFT code", "structure_from": "HSE06", "calculation": "small strains in HSE06", "notes": ["Our DFT code strained the relaxed crystal in HSE06. Its stresses are corrected for a coarse k-mesh by runs of r²SCAN."], "values": {"bulk modulus": 79.6, "isotropic shear modulus": 56.0, "isotropic Young's modulus": 136, "isotropic Poisson's ratio": 0.215, "elastic constant C₁₁": 150, "elastic constant C₁₂": 44.4, "elastic constant C₁₃": 44.4, "elastic constant C₃₃": 150, "elastic constant C₄₄": 58.2, "elastic constant C₆₆": 58.2}, "vCPU_hours": 0.049, "longest_run": "Our DFT code, HSE06 relaxation in a fixed cell for the elastic constants (2 atoms, 5×5×5 k-mesh, 1 step): 4 s on 16 vCPUs (Intel Xeon)"}, {"method": "HSE06+D3", "program": "our DFT code", "structure_from": "HSE06+D3", "calculation": "small strains in HSE06", "notes": ["Our DFT code strained the relaxed crystal in HSE06+D3. Its stresses are corrected for a coarse k-mesh by runs of r²SCAN+rVV10."], "values": {"bulk modulus": 87.7, "isotropic shear modulus": 63.8, "isotropic Young's modulus": 154, "isotropic Poisson's ratio": 0.207, "elastic constant C₁₁": 178, "elastic constant C₁₂": 42.4, "elastic constant C₁₃": 42.4, "elastic constant C₃₃": 178, "elastic constant C₄₄": 61.2, "elastic constant C₆₆": 61.2}, "vCPU_hours": 0.069, "longest_run": "Our DFT code, HSE06+D3 relaxation in a fixed cell for the elastic constants (2 atoms, 5×5×5 k-mesh, 1 step): 7 s on 16 vCPUs (Intel Xeon)"}, {"method": "HSEsol", "program": "our DFT code", "structure_from": "HSEsol", "calculation": "small strains in a hybrid", "notes": ["Our DFT code strained the relaxed crystal in HSEsol. Its stresses are corrected for a coarse k-mesh by runs of r²SCAN."], "values": {"bulk modulus": 82.4, "isotropic shear modulus": 58.1, "isotropic Young's modulus": 141, "isotropic Poisson's ratio": 0.215, "elastic constant C₁₁": 159, "elastic constant C₁₂": 44.1, "elastic constant C₁₃": 44.1, "elastic constant C₃₃": 159, "elastic constant C₄₄": 58.6, "elastic constant C₆₆": 58.6}, "vCPU_hours": 0.029, "longest_run": "Our DFT code, r²SCAN relaxation in a fixed cell for the elastic constants (2 atoms, 8×8×8 k-mesh, 1 step): 2 s on 4 vCPUs (AMD EPYC)"}, {"method": "PBE0", "program": "our DFT code", "structure_from": "PBE0", "calculation": "small strains in a hybrid", "notes": ["Our DFT code strained the relaxed crystal in PBE0. Its stresses are corrected for a coarse k-mesh by runs of r²SCAN."], "values": {"bulk modulus": 79.8, "isotropic shear modulus": 56.0, "isotropic Young's modulus": 136, "isotropic Poisson's ratio": 0.215, "elastic constant C₁₁": 150, "elastic constant C₁₂": 44.6, "elastic constant C₁₃": 44.6, "elastic constant C₃₃": 150, "elastic constant C₄₄": 58.3, "elastic constant C₆₆": 58.3}, "vCPU_hours": 0.028, "longest_run": "Our DFT code, r²SCAN relaxation in a fixed cell for the elastic constants (2 atoms, 8×8×8 k-mesh, 1 step): 2 s on 4 vCPUs (AMD EPYC)"}, {"method": "r²SCAN0", "program": "our DFT code", "structure_from": "r²SCAN0", "calculation": "small strains in a hybrid", "notes": ["Our DFT code strained the relaxed crystal in r²SCAN0. Its stresses are corrected for a coarse k-mesh by runs of r²SCAN."], "values": {"bulk modulus": 82.2, "isotropic shear modulus": 59.1, "isotropic Young's modulus": 143, "isotropic Poisson's ratio": 0.21, "elastic constant C₁₁": 156, "elastic constant C₁₂": 45.5, "elastic constant C₁₃": 45.5, "elastic constant C₃₃": 156, "elastic constant C₄₄": 61.9, "elastic constant C₆₆": 61.9}, "vCPU_hours": 0.13, "longest_run": "Our DFT code, r²SCAN0 relaxation in a fixed cell for the elastic constants (2 atoms, 5×5×5 k-mesh, 1 step): 14 s on 16 vCPUs (AMD EPYC)"}, {"method": "r²SCANh", "program": "our DFT code", "structure_from": "r²SCANh", "calculation": "small strains in a hybrid", "notes": ["Our DFT code strained the relaxed crystal in r²SCANh. Its stresses are corrected for a coarse k-mesh by runs of r²SCAN."], "values": {"bulk modulus": 80.6, "isotropic shear modulus": 58.1, "isotropic Young's modulus": 140, "isotropic Poisson's ratio": 0.21, "elastic constant C₁₁": 153, "elastic constant C₁₂": 44.6, "elastic constant C₁₃": 44.6, "elastic constant C₃₃": 153, "elastic constant C₄₄": 60.9, "elastic constant C₆₆": 60.9}, "vCPU_hours": 0.038, "longest_run": "Our DFT code, r²SCAN relaxation in a fixed cell for the elastic constants (2 atoms, 8×8×8 k-mesh, 1 step): 3 s on 4 vCPUs (AMD EPYC)"}], "the RPA": [{"method": "RPA", "program": "VASP 6.6.1; our DFT code", "structure_from": "r²SCAN", "calculation": "the RPA on the bulk modulus", "uncertainty_of_the_calculation": {"bulk modulus": 3.4}, "values": {"bulk modulus": 83.1}}], "quantum Monte Carlo and coupled clusters": [{"method": "AFQMC, under hydrostatic pressure", "program": "Our DFT code; VASP 6.6.1", "structure_from": "r²SCAN", "calculation": "AFQMC on the volume", "qualified_as": {"bulk modulus": "in a supercell of 8 atoms, carried to the infinite crystal by the RPA"}, "uncertainty_of_the_calculation": {"bulk modulus": 6.0}, "notes": ["Our DFT code calculated the energy by auxiliary-field quantum Monte Carlo (AFQMC) at 15.94, 17.62 and 19.47 Å³ per atom, in a supercell of 8 atoms at one k-point, with a basis made from PBEsol's orbitals. VASP carried it to the infinite crystal by the random-phase approximation (RPA) on Hartree–Fock orbitals."], "values": {"bulk modulus": 81.7}}]}}